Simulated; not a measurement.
{"formula": "RbAc5Te8", "space_group": "I-4", "property": "orbital make-up of the electronic states", "method": {"name": "r²SCAN+rVV10, with Löwdin's projections of the states", "program": "our DFT code", "known_error": "In our tests on 61 crystals, our DFT code and VASP agreed within 0.05 eV on a centre and 1 point on a share nine times in ten, but another choice of orbitals often changes a share by 10 to 60% of itself, and typically moves a centre by 0.1 eV, or by 0.3 for an early metal's d and 0.7 for a metal's p."}, "notes": ["Our DFT code projects the states on free atoms' orbitals, made orthogonal by Löwdin's method, and our own script averages over energy, so counts and shares are approximate.", "A shell's centre is the mean energy of the middle 80% of its filled states, over all its element's atoms, and its marks are the means around their 10% and 90% points. Its count includes its share of the bonds, so a formally empty shell has one too.", "Energies are from the valence-band top, and states are counted down to −12 eV, or −17 for Rb 4p, Ac 6d, Te 5s and Te 5p. A shell may have gaps between its marks, so its centre is a mean and needn't be a level. Weight in a distant band can pull a mark far out, and the centre too.", "The shares of the highest filled and the lowest empty state are means over any states that are degenerate with them. Those within 0.3 eV can differ, since a flatter band nearby can outweigh that state.", "The rest of the states lies in shells that aren't named, such as most elements' outer s, or in no orbital, as between the atoms. Most metals' empty p shells aren't projected on, so their neighbours' counts and shares take in part of that weight.", "The d shell of Ac is wide enough to take in part of the neighbours' states, so its weight in the filled states can be too high.", "The f shell of Ac is empty in the free atom, so its count is mixed in from other states, and its weight in the filled states depends much on the projection.", "r²SCAN puts the empty f levels of Ac too low, so their share of the lowest empty states can be too high.", "These states are calculated without spin–orbit coupling, which would split Rb 4p and Te 5p.", "The remaining notes are on the crystal's structure and ground state.", "The gap in r²SCAN+rVV10 is typically 20 to 30% too narrow, by our tests.", "With spin–orbit coupling a gap in r²SCAN+rVV10 is usually too narrow, so it needn't be nearer the real one than the gap without."], "structure": {"cell": {"a": 10.058, "c": 9.994}, "sites": [["Rb", "2a", 0, 0, 0], ["Ac", "2c", 0, 0.5, 0.25], ["Ac", "8g", 0.13, 0.2529, 0.6287], ["Te", "8g", 0.0752, 0.1784, 0.3086], ["Te", "8g", 0.0797, 0.3339, 0.9511]], "relaxed_in": "r²SCAN+rVV10", "starting_structure": "a calculated one from the Alexandria database"}, "values": {"filled_shells": {"Rb 4p": {"electrons_per_atom": 6.0, "centre_eV": -10.53, "lower_mark_eV": -10.9, "upper_mark_eV": -9.8}, "Ac 6d": {"electrons_per_atom": 1.9, "centre_eV": null, "lower_mark_eV": null, "upper_mark_eV": -0.6}, "Ac 5f": {"electrons_per_atom": 0.4, "centre_eV": -2.51, "lower_mark_eV": -9.9, "upper_mark_eV": -0.3}, "Te 5s": {"electrons_per_atom": 1.6, "centre_eV": -10.03, "lower_mark_eV": -10.9, "upper_mark_eV": -9.3}, "Te 5p": {"electrons_per_atom": 4.5, "centre_eV": -1.68, "lower_mark_eV": -3.1, "upper_mark_eV": -0.4}}, "shares_within_0.3_eV_of_the_valence_band_top_percent": {"Te 5p": 81, "Ac 6d": 10, "Ac 5f": 6, "the rest": 3}, "shares_within_0.3_eV_of_the_conduction_band_bottom_percent": {"Ac 6d": 75, "Te 5p": 9, "Ac 5f": 9, "Te 5s": 1, "the rest": 6}, "shares_of_the_highest_filled_state_percent": {"Te 5p": 85, "Ac 6d": 7, "Ac 5f": 6, "the rest": 2}, "shares_of_the_lowest_empty_state_percent": {"Ac 6d": 74, "Ac 5f": 9, "Te 5p": 9, "the rest": 7}}, "ground_state": {"method": "r²SCAN+rVV10", "program": "our DFT code", "energy_above_hull_meV_per_atom": 0, "magnetic_order": "none"}, "notes_on_the_results": {"notes": ["Part of Ac 6d lies far down, among the s bands, which pull its lower mark down to −10.0 eV, and can pull its centre too, which comes out at −2.78 eV, so neither is given as a value.", "The highest energy at which Rb 4p holds most of the states is −10.59 eV, with no empty range between that and the next filled states."]}, "run_times": {"this_property": ["Our DFT code, r²SCAN+rVV10 single point with density of states (14 atoms, 4×4×4 k-mesh, 8×8×8 k-mesh for the density of states): 62 s on 16 vCPUs (AMD EPYC)."]}}